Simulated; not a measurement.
{"title": "Dissociative adsorption, on bare α-Al₂O₃(0001): H₂O dissociates at a bond to H", "sort": "dissociative adsorption", "process": "Steps of this sort occur in chemical vapour and atomic layer deposition. These molecules and this surface are one of many combinations that were calculated for comparison, and need not be a working process.", "equation": "H₂O → OH* + H*", "notation": "A star marks what is bound to the surface.", "surface": "bare α-Al₂O₃(0001)", "molecules": ["H₂O, water"], "series": [{"series": "on several surfaces: H₂O dissociates at a bond to H", "what_changes": "the surface", "here": "bare α-Al₂O₃(0001)"}, {"series": "on bare α-Al₂O₃(0001): HY dissociates at a bond to H", "what_changes": "the molecule HY", "here": "H₂O"}], "method": {"slab": "The slab was cut from the bulk crystal, with 4 Al–O₃–Al layers, of which the lowest is held. Its back is bare and relaxed. The cell has r²SCAN+rVV10's own lattice constants. For this record DFT relaxed all but the 35 held atoms of the slab's 140 (Al₅₆O₈₄), in a periodic cell of 12.58 by 12.58 Å at 120° (1.37 nm²) that is 22.5 Å high. Any DFT that went into making the slab beforehand, as for its lattice constants, was done in our DFT code, another plane-wave PAW code.", "dft": "Plane-wave PAW DFT in VASP 6.6.1, with a cutoff of 500 eV, the Γ point alone, Gaussian smearing of 0.01 eV and a dipole correction. Each gas is one molecule in a box, at the same cutoff. The PAW datasets are VASP's Al, H_GW and O_GW_new, whose projectors are applied in real space on slabs. Structures were converged on r²SCAN+rVV10's own forces, to 0.03 eV/Å unless a doubt says otherwise, by our optimiser, in which a learned potential only chooses the next point. Each energy is then a single point from a fresh start, with its total moment held at a whole number. Where a closed shell on a slab had orbitals that polarise easily, or a narrow gap, a start with opposed moments was tried too, and a triplet if that won, if the gap was narrow or, in r²SCAN+rVV10, if one atom had filled and empty levels close together. A molecule with a small gap was tried at other total moments. Other methods began from r²SCAN+rVV10's moments, and on a slab kept an open shell's total. The lowest state is given, and that search can miss a lower one. The values in HSE06-D3(BJ), rev-vdW-DF2 and RPBE are such single points on r²SCAN+rVV10's structures, and not those methods' own minima or saddles. RPBE has no dispersion term, so can put a state that dispersion binds, as it does a large adsorbed molecule, far too high. Short launches in RPBE start each run, seed its spins, and print the charges of r²SCAN+rVV10's orbitals, which they then hold still. Their energies and forces, of which VASP can warn, aren't used.", "search": "Paths were searched with the potential PET-MAD (PET-MAD-S 1.6, learned from r²SCAN without spin), with D3(BJ) added. From 3 choices of reacting atoms it relaxed 194 poses with the bonds half made, tried to climb from 10 of them to saddles, and drove the bonds from 20 other starts, and found 27 paths, repeats included. The choices were of these sorts: with the molecule's H brought to an O atom bonded to three Al, and its O to an Al atom bonded to three O, across the bond between those; with the molecule's H brought to an O atom bonded to three Al, and its O to an Al atom bonded to three O. A second learned potential made 126 further searches for saddles and relaxed 200 poses of the adsorbed gas. 3 of the lowest paths were then tried in DFT. The record gives one that runs downhill from the gas if there is one, and otherwise the lowest, preferring those without side reactions. Each saddle has a negative curvature in DFT, and was followed down on both sides. A lower path, or another reaction altogether, may exist. Any barrier between the gas and the path's start wasn't searched for in DFT.", "zero_point_terms": "They are harmonic, from the vibrations of 9 atoms at and around the reacting bonds, with all the others held. Each is for r²SCAN+rVV10's own states, and needn't suit a method whose value is between others. DFT's are from central differences of 0.03 Å, which soften the turning of an X–H, so that a free H₂'s or HF's reads up to about 200i cm⁻¹. "}, "known_errors": ["This sort of step missed our check against measurements. Against 2 measured activation energies of water's and methanol's sticking on Si(001), with zero-point terms added, r²SCAN+rVV10 was off by 0.45 eV on average (123% of their mean size), and too low in each. On the same structures the error was 0.27 eV (74%) in HSE06-D3(BJ), 0.33 eV (92%) in rev-vdW-DF2, 0.15 eV (40%) in RPBE. An apparent activation energy of sticking is only a rough measure of the saddle's energy from the gas. No precursor was checked. These checks, and any counts of repeated searches, are from calculations in our DFT code, another code. On our DFT code's structures for 81 cases, VASP's barriers and energies differed from that code's by a mean 0.016 eV in r²SCAN+rVV10 (1.4% of their mean size), by 0.009 eV or less in HSE06-D3(BJ) and RPBE (under 1%), and by 0.031 eV in rev-vdW-DF2 (3%). In the 38 quickest of 64 cases that were repeated whole, r²SCAN+rVV10's values differed by a median 0.013 eV (1%). But three of those searches ended with another path or site, and had values up to fourfold, or 1.5 eV, apart.", "In 97 random steps of this kind, searched with one potential, a second search with twice the tries found a path more than 0.1 eV lower, or one with no barrier, in 16, where barriers averaged 0.9 eV. Three slower ones hadn't ended, and neither search can find a mechanism that wasn't among its routes.", "In our DFT code, a finer k-mesh moved barriers and reaction energies by under 0.01 eV on average (under 1%), and by 0.17 eV at most.", "Energies are electronic ones, extrapolated to no smearing, with no zero-point, thermal or entropy terms and no spin–orbit coupling. They hold for this slab and coverage, and the slab's size wasn't varied for this case."], "reacting_bonds": {"site_and_mechanism": "with the molecule's H brought to an O atom bonded to three Al, and its O to an Al atom bonded to three O, across the bond between those", "bonds_to_form": ["H142–O125", "O141–Al138"], "bonds_to_break": ["H142–O141"], "bonds_free_to_break_or_stay": ["O125–Al138"]}, "outcome": "One saddle was found on the path.", "values": [{"quantity": "barrier", "definition": "The energy of the saddle less that of the path's start.", "eV": {"r²SCAN+rVV10": 0.27, "HSE06-D3(BJ)": 0.32, "rev-vdW-DF2": 0.23, "RPBE": 0.28}, "agreement": "The slab's 3 methods with dispersion span 0.09 eV, or 33% of r²SCAN+rVV10's value.", "zero_point_term_to_add_eV": {"r²SCAN+rVV10": -0.11}}, {"quantity": "saddle's energy from the gas", "definition": "The energy of the saddle less that of the reactants apart. It's negative where the saddle lies below the gas's level.", "eV": {"r²SCAN+rVV10": -1.18, "HSE06-D3(BJ)": -1.06, "rev-vdW-DF2": -1.06, "RPBE": -0.64}, "agreement": "The slab's 3 methods with dispersion agree on the sign, and span 0.12 eV, or 10% of r²SCAN+rVV10's value. RPBE, without dispersion, has the same sign as r²SCAN+rVV10.", "zero_point_term_to_add_eV": {"r²SCAN+rVV10": 0.01}}, {"quantity": "reverse barrier", "definition": "The energy of the saddle less that of the path's end.", "eV": {"r²SCAN+rVV10": 0.62, "HSE06-D3(BJ)": 0.66, "rev-vdW-DF2": 0.58, "RPBE": 0.71}, "agreement": "The slab's 3 methods with dispersion span 0.08 eV, or 13% of r²SCAN+rVV10's value.", "zero_point_term_to_add_eV": {"r²SCAN+rVV10": -0.07}}, {"quantity": "adsorption energy", "definition": "The energy of the path's start less that of the reactants apart. It's negative where the gas binds, before it reacts. Only places near the reacting sites were searched.", "eV": {"r²SCAN+rVV10": -1.45, "HSE06-D3(BJ)": -1.38, "rev-vdW-DF2": -1.29, "RPBE": -0.92}, "agreement": "The slab's 3 methods with dispersion agree on the sign, and span 0.16 eV, or 11% of r²SCAN+rVV10's value. RPBE, without dispersion, has the same sign as r²SCAN+rVV10.", "zero_point_term_to_add_eV": {"r²SCAN+rVV10": 0.12}}, {"quantity": "reaction energy", "definition": "The energy of the path's end less that of the reactants apart. It's negative where the step releases energy. The product is the minimum in which this path ends, and may not be the lowest.", "eV": {"r²SCAN+rVV10": -1.8, "HSE06-D3(BJ)": -1.72, "rev-vdW-DF2": -1.65, "RPBE": -1.35}, "agreement": "The slab's 3 methods with dispersion agree on the sign, and span 0.15 eV, or 8% of r²SCAN+rVV10's value. RPBE, without dispersion, has the same sign as r²SCAN+rVV10.", "zero_point_term_to_add_eV": {"r²SCAN+rVV10": 0.08}}], "rate_constants": {"about": "log₁₀ of rates in s⁻¹ over one saddle at one site, by harmonic transition-state theory. Each takes its method's energies, and r²SCAN+rVV10's quantum vibrations of the atoms that the zero-point terms cover, with those under 50 cm⁻¹ raised to that. The spread is that of the methods with dispersion. It isn't the whole error, since tunnelling, other paths, anharmonic motion and the other atoms' entropy are left out. None is given where a barrier is too low for the theory, or from a molecule that the method binds by under 3kT. They haven't been checked against measurements, and aren't rates of growth or etching.", "tables": [{"of": "From the path's start over the saddle. The molecule can desorb instead, so this doesn't rank gases by how readily they react.", "rates": [{"celsius": 100, "log10_per_second": {"r²SCAN+rVV10": 9.9, "HSE06-D3(BJ)": 9.3, "rev-vdW-DF2": 10.5, "RPBE": 9.7}, "spread_in_decades": 1.2}, {"celsius": 200, "log10_per_second": {"r²SCAN+rVV10": 10.3, "HSE06-D3(BJ)": 9.9, "rev-vdW-DF2": 10.8, "RPBE": 10.2}, "spread_in_decades": 0.9}, {"celsius": 300, "log10_per_second": {"r²SCAN+rVV10": 10.6, "HSE06-D3(BJ)": 10.2, "rev-vdW-DF2": 11.0, "RPBE": 10.5}, "spread_in_decades": 0.8}, {"celsius": 400, "log10_per_second": {"r²SCAN+rVV10": 10.8, "HSE06-D3(BJ)": 10.5, "rev-vdW-DF2": 11.2, "RPBE": 10.8}, "spread_in_decades": 0.7}]}, {"of": "Backwards from the path's end over the saddle.", "rates": [{"celsius": 100, "log10_per_second": {"r²SCAN+rVV10": 4.6, "HSE06-D3(BJ)": 4.1, "rev-vdW-DF2": 5.1, "RPBE": 3.3}, "spread_in_decades": 1.0}, {"celsius": 200, "log10_per_second": {"r²SCAN+rVV10": 6.1, "HSE06-D3(BJ)": 5.7, "rev-vdW-DF2": 6.5, "RPBE": 5.1}, "spread_in_decades": 0.8}, {"celsius": 300, "log10_per_second": {"r²SCAN+rVV10": 7.1, "HSE06-D3(BJ)": 6.8, "rev-vdW-DF2": 7.4, "RPBE": 6.3}, "spread_in_decades": 0.6}, {"celsius": 400, "log10_per_second": {"r²SCAN+rVV10": 7.8, "HSE06-D3(BJ)": 7.5, "rev-vdW-DF2": 8.1, "RPBE": 7.1}, "spread_in_decades": 0.6}]}]}, "notes": ["A separate search over sites and conformers found no product of this equation alone that lies more than 0.05 eV below this path's.", "HSE06-D3(BJ)'s exact exchange is on VASP's coarser grid (PRECFOCK = Fast). "], "states": {"about": "All of these are r²SCAN+rVV10's, unless a key names another method. An atom's number is its place in the cell, and a bonded neighbour is any atom within about 1.3 times the sum of the covalent radii, which at a saddle can be a mere contact. Energies count from the surface before the step, with any arriving gas far away. An imaginary wavenumber is from DFT's curvature along a direction that the optimiser's model gave, so its size is roughly a lower limit. Stiff vibrations are the harmonic ones above 1300 cm⁻¹, of the atoms around the reacting bonds alone. A slab's gap and edges are those of the whole thin slab at its k-points, surface states and underside included, so they aren't the material's own. Where a molecule has no bound empty level, its LUMO is a state of its box. The dipole is the whole cell's, and is positive where its positive end is on top. Bader's charges are from VASP's smooth valence density, in basins that critic2 found, and in tests lay up to 0.23 e from those of our DFT code (about 6% of Si's, and 10% of H's). ", "in_order": [{"state": "the surface before the step", "is": "a minimum", "lengths_Å": {"O125–Al138": 1.69}, "bonded_neighbours_Å": {"O125": "Al138 1.69, Al111 1.80, Al104 1.89", "Al138": "O129 1.69, O117 1.69, O125 1.69, Al75 3.17"}, "bader_charges_e": {"O125": -1.65, "Al138": 2.45}, "gap_eV": {"r²SCAN+rVV10": 5.36, "HSE06-D3(BJ)": 6.16}, "band_edges_from_the_vacuum_eV": {"r²SCAN+rVV10": {"highest_filled": -6.7, "lowest_empty": -1.34}, "HSE06-D3(BJ)": {"highest_filled": -7.43, "lowest_empty": -1.28}}, "dipole_e_Å": -0.02}, {"state": "the arriving gas", "is": "a molecule of H₂O", "lengths_Å": {"H142–O141": 0.96}, "stiff_vibrations_per_cm": [1629, 3778, 3882], "bonded_neighbours_Å": {"O141": "H142 0.96, H143 0.96", "H142": "O141 0.96"}, "bader_charges_e": {"O141": -1.25, "H142": 0.62}, "homo_lumo_gap_eV": {"r²SCAN+rVV10": 7.19, "HSE06-D3(BJ)": 7.95}}, {"state": "the path's start", "is": "a minimum", "energy_eV": -1.45, "lengths_Å": {"H142–O125": 2.42, "O141–Al138": 1.92, "H142–O141": 0.97, "O125–Al138": 1.72}, "stiff_vibrations_per_cm": [1617, 3656, 3742], "bonded_neighbours_Å": {"O125": "Al138 1.72, Al111 1.79, Al104 1.87", "Al138": "O129 1.70, O117 1.72, O125 1.72, O141 1.92", "O141": "H143 0.97, H142 0.97, Al138 1.92", "H142": "O141 0.97"}, "bader_charges_e": {"O125": -1.65, "Al138": 2.48, "O141": -1.35, "H142": 0.69, "sum over the atoms from the gas": 0.02}, "gap_eV": {"r²SCAN+rVV10": 5.15, "HSE06-D3(BJ)": 5.9}, "dipole_e_Å": 0.31}, {"state": "the saddle", "is": "a saddle", "energy_eV": -1.18, "lengths_Å": {"H142–O125": 1.28, "O141–Al138": 1.84, "H142–O141": 1.21, "O125–Al138": 1.81}, "angles_deg": {"O141–H142–O125": 136, "Al138–O125–H142": 72, "H142–O141–Al138": 72, "O125–Al138–O141": 78}, "imaginary_wavenumber_per_cm": 974, "stiff_vibrations_per_cm": [1387, 1888, 3819], "bonded_neighbours_Å": {"O125": "Al138 1.81, Al111 1.82, Al104 1.91", "Al138": "O129 1.70, O117 1.71, O125 1.81, O141 1.84, H142 1.87", "O141": "H143 0.96, H142 1.21, Al138 1.84", "H142": "O141 1.21, Al138 1.87"}, "bader_charges_e": {"O125": -1.57, "Al138": 2.48, "O141": -1.39, "H142": 0.63, "sum over the atoms from the gas": -0.09}, "gap_eV": {"r²SCAN+rVV10": 5.32, "HSE06-D3(BJ)": 6.13}, "dipole_e_Å": 0.04}, {"state": "the path's end", "is": "a minimum", "energy_eV": -1.8, "lengths_Å": {"H142–O125": 0.97, "O141–Al138": 1.71, "H142–O141": 2.52, "O125–Al138": 1.88}, "stiff_vibrations_per_cm": [3661, 3910], "bonded_neighbours_Å": {"O125": "H142 0.97, Al138 1.88, Al111 1.89, Al104 2.06", "Al138": "O141 1.71, O129 1.73, O117 1.73, O125 1.88", "O141": "H143 0.96, Al138 1.71", "H142": "O125 0.97"}, "bader_charges_e": {"O125": -1.52, "Al138": 2.48, "O141": -1.45, "H142": 0.67, "sum over the atoms from the gas": -0.16}, "gap_eV": {"r²SCAN+rVV10": 5.02, "HSE06-D3(BJ)": 5.92}, "dipole_e_Å": -0.31}]}, "structures": {"about": "Positions in Å of the reacting groups and the atoms that hold them, with the vacuum along +z. The slab is periodic in its plane, so two bonded atoms may be printed a cell apart. The minima and saddles are r²SCAN+rVV10's.", "the path's start": "Al104 10.77 2.06 11.47; Al111 8.09 1.54 11.75; O117 11.43 -1.11 12.59; O125 9.61 1.12 12.60; O129 8.60 -1.57 12.61; Al138 9.88 -0.52 13.02; O141 10.22 -0.20 14.88; H142 10.33 0.77 14.88; H143 11.10 -0.57 15.05", "the saddle": "Al104 10.79 2.07 11.44; Al111 8.07 1.55 11.73; O117 11.43 -1.12 12.60; O125 9.61 1.12 12.60; O129 8.60 -1.58 12.61; Al138 9.89 -0.59 13.11; O141 9.91 0.28 14.73; H142 9.78 1.11 13.87; H143 10.76 0.37 15.17", "the path's end": "Al104 10.83 2.08 11.38; Al111 8.04 1.53 11.73; O117 11.39 -1.10 12.57; O125 9.60 1.08 12.69; O129 8.61 -1.56 12.58; Al138 9.90 -0.67 13.33; O141 9.87 -0.35 15.01; H142 9.74 1.64 13.47; H143 10.48 -0.75 15.63"}, "run_times": ["search for the step's paths with the learned potential PET-MAD and D3(BJ) (143 atoms): 3,170 s on 16 vCPUs (AMD EPYC).", "first guesses at the step's saddles with the learned potential PET-MAD and D3(BJ) (143 atoms): 329 s on 16 vCPUs (AMD EPYC).", "searches for saddles and their ends with a learned potential, and not DFT, 3 runs (143 atoms): 4 to 61 s each on one shared H100.", "turning groups about their bonds, with no energies: 2 s on 4 vCPUs (AMD EPYC).", "relaxations with a learned potential, and not DFT, 2 runs (143 atoms): 27 to 61 s each on one shared H100.", "checks of the proposed structures with the learned potential PET-MAD and D3(BJ), 2 runs (143 atoms): 21 to 157 s each on 8 vCPUs (AMD EPYC, Intel Xeon).", "r²SCAN+rVV10 relaxation in VASP, with the learned potential PET-MAD choosing the steps, 7 runs (140 to 143 atoms): 375 to 980 s each on 32 vCPUs (AMD EPYC, Intel Xeon).", "r²SCAN+rVV10 single point in VASP, after a rough start in RPBE, 10 runs (140 to 143 atoms): 257 to 454 s each on 32 vCPUs (AMD EPYC, Intel Xeon).", "r²SCAN+rVV10 relaxation of a molecule in VASP, with the learned potential PET-MAD choosing the steps (3 atoms): 92 s on 8 vCPUs (Intel Xeon).", "r²SCAN+rVV10 single point of a molecule in VASP, after a rough start in RPBE (3 atoms): 86 s on 8 vCPUs (Intel Xeon).", "r²SCAN+rVV10 search for saddles and their ends in VASP, with the learned potential PET-MAD choosing the steps (143 atoms): 5,314 s on 32 vCPUs (AMD EPYC).", "search for the lowest product with the learned potential PET-MAD and D3(BJ) (143 atoms): 400 s on 16 vCPUs (AMD EPYC).", "rev-vdW-DF2 single point of a molecule in VASP, after a rough start in RPBE (3 atoms): 31 s on 8 vCPUs (AMD EPYC).", "RPBE single point of a molecule in VASP, after a rough start in RPBE (3 atoms): 17 s on 8 vCPUs (AMD EPYC).", "HSE06-D3(BJ) single point of a molecule in VASP, after a rough start in RPBE (3 atoms): 25 s on 8 vCPUs (AMD EPYC).", "rev-vdW-DF2 single point in VASP, after a rough start in RPBE, 4 runs (140 to 143 atoms): 178 to 277 s each on 16 vCPUs (AMD EPYC).", "RPBE single point in VASP, after a rough start in RPBE, 4 runs (140 to 143 atoms): 187 to 223 s each on 16 vCPUs (AMD EPYC, Intel Xeon).", "HSE06-D3(BJ) single point in VASP, after a rough start in RPBE, 4 runs (140 to 143 atoms): 375 to 555 s each on 32 vCPUs (AMD EPYC, Intel Xeon).", "r²SCAN+rVV10 force constants by finite differences in VASP, 4 runs (140 to 143 atoms): 3,711 to 6,475 s each on 32 vCPUs (AMD EPYC).", "r²SCAN+rVV10 force constants by finite differences in VASP (3 atoms): 363 s on 8 vCPUs (AMD EPYC)."]}